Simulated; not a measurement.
{"formula": "Na2PdP", "space_group": "Cmcm", "property": "electric field gradients and quadrupole couplings", "method": {"name": "r²SCAN", "program": "dft", "known_error": "In our tests on 74 crystals, none a known magnet or with a U, 83 quadrupole couplings lay typically 10% from the measured ones, but small ones can be far off, and in four salts with nearly degenerate d orbitals Fe's Mössbauer splittings were mostly 1.6 to 3 times too large."}, "notes": ["The gradients are for atoms at rest. Vzz is the tensor's principal value of largest size. A coupling is the size of eQVzz/h, for the isotope's tabulated quadrupole moment Q (Stone, IAEA, INDC(NDS)-0833, 2021).", "The gradients are those of the magnetic state, whose order, uneven filling of the orbitals or slight distortion can give a site a gradient or an asymmetry that the structure's symmetry forbids. Where it makes a site's atoms differ, the largest is given. An NQR line leaves out the hyperfine field of that order, which would split it."], "caution": "Some of these results are doubtful; see the notes after them.", "structure": {"cell": {"a": 8.623, "b": 6.854, "c": 5.48}, "sites": [["Na", "8g", 0.1759, 0.3521, 0.25], ["Pd", "4a", 0, 0, 0], ["P", "4c", 0, 0.727, 0.25]], "relaxed_in": "r²SCAN", "starting_structure": "a calculated one from the Open Quantum Materials Database"}, "values": {"sites": {"Na": {"Vzz_1e21_V_per_m2": 0.54, "asymmetry": 0.92, "Vzz_axis": "along c", "isotope": "23Na", "quadrupole_coupling_size_MHz": 1.36, "highest_NQR_line_MHz": 0.771}, "Pd": {"Vzz_1e21_V_per_m2": null}, "P": {"Vzz_1e21_V_per_m2": -3.91, "asymmetry": 0.44}}}, "ground_state": {"method": "r²SCAN", "program": "dft", "energy_above_hull_meV_per_atom": 31, "magnetic_order": "ferromagnetic", "kind_of_order_is_decided_in_this_method": false}, "notes_on_the_results": {"notes": ["In 10²¹ V/m², Vzz comes out as −14.4 (asymmetry 0.20) at Pd. That isn't given as a value, since it's what is left of large parts that cancel, on which our codes have disagreed.", "At P, a coarser mesh of k-points may change the gradient by up to a quarter, or by 0.04 × 10²¹ V/m² where it is small.", "Where the asymmetry is near 1, Vzz's sign and axis say little.", "The remaining notes are on the crystal's structure and ground state.", "The magnetic order is undecided, since the lowest states are too close to rank with confidence. DFT often gives a metal weak moments that the real one lacks, so this one's may not be real."]}, "run_times": {"this_property": ["r²SCAN single point with electric field gradients, 2 runs (8 atoms, spin-polarised): 50 s (1,200 k-points) and 92 s (2,496 k-points) on 16 vCPUs (Intel Xeon)."]}}